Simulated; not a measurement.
{"formula": "Sr2NiTeO6", "space_group": "Fm-3m", "property": "refractive index and optical absorption", "method": {"name": "r²SCAN+U by independent particles, moved to HSE06's gap, without excitons, local fields, phonons or spin–orbit coupling", "program": "dft", "known_error": "We have no test on magnets, and in our tests on 54 other crystals with direct gaps over 1.2 eV, it missed the refractive index measured below the gap by 3% on average."}, "notes": ["In a magnet one shift for all transitions is crude, and those within an ion's own shell, which colour many such crystals, are missing. Its magnetic order, with its orbitals, has less symmetry than the given structure, and so adds to any difference between polarisations. Domains, or warmth, would average that part out. If p, d or f levels of Te form a band edge, spin–orbit coupling mixes them, which can brighten a weak or forbidden transition, though not one that parity forbids, and can shrink the spread between polarisations.", "The onsets share the error of HSE06's gap. In our tests on 44 magnetic insulators of 3d metals, HSE06 missed the measured gap, mostly an edge of absorption, by 0.7 eV on average, and was usually too wide.", "The remaining notes are on the crystal's structure and ground state.", "In our tests on oxides of divalent Mn or Ni, the gap in r²SCAN with a U was mostly too narrow, by up to 1.8 eV.", "r²SCAN+U can choose the wrong magnetic order, or give one to a crystal that really has none."], "caution": "Some of these results are doubtful; see the notes after them.", "structure": {"cell": {"a": 7.917}, "sites": [["Sr", "8c", 0.25, 0.25, 0.25], ["Ni", "4a", 0, 0, 0], ["Te", "4b", 0.5, 0.5, 0.5], ["O", "24e", 0.2583, 0, 0]], "relaxed_in": "r²SCAN+U (U = 2.4 eV on Ni)", "starting_structure": "a calculated one from the Materials Project"}, "values": {"refractive_index_at_long_wavelengths": 1.94, "electronic_permittivity": 3.77, "refractive_index_at_589_nm": 1.98, "abbe_number": 34, "onset_of_direct_absorption_at_1_per_μm_eV": 4.5, "onset_above_band_gap_eV": 0.91, "onset_of_direct_absorption_at_10_per_μm_eV": 4.79, "direct_absorption_at_589_nm_per_μm": 0, "efficiency_of_an_ideal_solar_cell_0.5_μm_thick_by_direct_absorption_percent": 0.0}, "ground_state": {"method": "r²SCAN+U", "program": "dft", "energy_above_hull_meV_per_atom": 10, "magnetic_order": "antiferromagnetic"}, "notes_on_the_results": {"notes": ["Every transition is moved up by 0.84 eV, which makes the least direct gap 3.59 eV, as in HSE06. That is also its band gap.", "The transition across r²SCAN+U's least direct gap is forbidden or nearly so: its Kane energy 2|p|²/m is under 0.01 eV. The first transition at that point whose mean Kane energy is 1 eV or more lies 1.00 eV higher.", "Direct absorption that is under 1 per μm, but can still matter in a thick piece, begins at the least direct gap of 3.59 eV.", "Some polarisation reaches 1 per μm at 4.37 eV, and at 4.55 eV all of them do, a spread of 0.18 eV.", "Up to 11 eV, the mean ε₂, smoothed, has peaks of 2.4 at 5.3 eV and 5.5 at 9.5 eV.", "The order of its spins splits polarisations that the given structure makes alike, so the spread of the onsets is unsure, and the birefringence may owe something to that order.", "The remaining notes are on the crystal's structure and ground state.", "The crystal lies 10 meV per atom above another structure of this formula, one from the Materials Project in space group C2/m."]}, "run_times": {"this_property": ["HSE06 single point with band energies (20 atoms, 32 k-points, bands at 1 k-point, spin-polarised): 36 s on 16 vCPUs (AMD EPYC).", "r²SCAN+U single point with independent-particle optics, 2 runs (20 atoms, 150 k-points, spin-polarised): 24 s (1 k-point for the optics, 61 empty bands) and 4.6 min (86 empty bands) on 16 vCPUs (AMD EPYC).", "Together these used 89 vCPU-minutes."]}}